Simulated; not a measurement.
{"formula": "SrRhPt", "space_group": "Imma", "property": "surface energy and work function", "of": {"face": "(0 0 1)", "termination": "half a plane of Pt, with Sr at 0.96 Å beneath it as cut"}, "method": {"name": "r²SCAN on a slab", "program": "dft", "known_error": "In our r²SCAN tests, work functions were 0.2 eV too low on average and up to 0.7 (37 faces of 16 crystals), and five elements' mean surface energies within 21% of measurement; compounds' are untested."}, "notes": ["The surface stress is rough: in our test on one face of a metal, it went from 0.8 to 1.9 N/m with the mesh and the thickness.", "The cut leaves half of one plane on each side, and a face that ends in a whole plane can have very different values.", "The cut breaks 20.1 Sr–Pt (3.20 to 3.22 Å), 13.4 Rh–Pt (2.74 Å), 13.4 Sr–Rh (3.21 Å) and 6.7 Sr–Sr (3.35 Å) bonds per nm², for the two new faces together.", "The slab is bare and stoichiometric. A learned potential (PET-OMat) chose its cut and starting positions, from which r²SCAN relaxed it. A reconstruction may have been missed, and no other thickness was tried.", "The values leave out spin–orbit coupling."], "structure": {"cell": {"a": 5.46, "b": 5.47, "c": 7.77}, "sites": [["Sr", "4e", 0, 0.25, 0.6241], ["Rh", "4c", 0.25, 0.25, 0.25], ["Pt", "4a", 0, 0, 0]], "relaxed_in": "r²SCAN", "starting_structure": "a calculated one from the Alexandria database", "slab": {"atoms": 48, "thickness_A": 15.5, "surface_cell": {"a": 5.47, "b": 10.92, "gamma": 90.0}}}, "values": {"surface_energy_J_per_m2": 1.41, "work_function_eV": 3.32, "tensile_surface_stress_averaged_over_directions_N_per_m": 2.0, "outer_atoms_move_out_from_slab_middle_A": {"Pt": -0.22}}, "ground_state": {"method": "r²SCAN", "program": "dft", "energy_above_hull_meV_per_atom": 0, "magnetic_order": "none"}, "notes_on_the_results": {"notes": ["Another cut of this face gives 1.46 J/m², as the mean of its two sides.", "Another cut of this face gives 1.41 J/m²."]}, "run_times": {"this_property": ["The learned potential PET-OMat, first guess at the structure, which DFT may not use (6 atoms): 9 s on 4 vCPUs (AMD EPYC).", "The learned potential PET-OMat, screening and relaxations of candidate slabs, 3 runs (at most 112 atoms): from 45 s (1 face) to 4.3 min (12 faces) on 16 vCPUs (AMD EPYC), summing to 6.1 min.", "r²SCAN relaxation in a fixed cell, 7 runs (cell with vacuum): from 40 s (36 atoms, 28 k-points, 5 steps) to 1.7 min (48 atoms, 28 k-points, 5 steps) on 16 vCPUs, summing to 7.8 min.", "r²SCAN single point, 12 runs: from 21 s (18 atoms, 100 k-points, cell with vacuum) to 2.0 min (48 atoms, 60 k-points, cell with vacuum) on 16 vCPUs, summing to 9.8 min.", "r²SCAN single point, 2 runs (6 atoms, 1,500 k-points): 55 to 86 s each on 4 vCPUs (Intel Xeon).", "Together these used 6.5 vCPU-hours.", "These runs were for 7 cuts of its faces together."]}}